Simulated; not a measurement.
{"formula": "InU3O10", "space_group": "P-1", "property": "magnetic ordering temperature, exchange couplings and magnons", "method": {"name": "r²SCAN+U (U = 1 eV on uranium) fit to collinear orders' energies, with a classical Monte Carlo", "program": "The DFT code and UppASD 6.0.2", "known_error": "Our tests had too few crystals with such spins to give its error."}, "notes": ["These values belong to the calculated collinear order, which may well not be the real one, and another order would have others.", "The couplings are from the energies of collinear orders, with the relaxed crystal held. 14 runs were made, in cells of up to 28 atoms. The k-meshes have 24 points.", "The Curie–Weiss temperature is much rougher than an ordering temperature, and can have the wrong sign where couplings compete.", "With the same couplings, quantum spins S would have mean-field and Curie–Weiss temperatures (S + 1)/S times as large as these classical ones.", "With a U the couplings and magnons may still be too strong. Classical spins order too low, which can hide that in the temperature.", "An element's sites are numbered as they come in the structure.", "The remaining notes are on the crystal's structure and ground state.", "The ground state's moments on uranium are the spins alone, without the orbital moments that spin–orbit coupling brings. The real moments on uranium, and their order, may be quite different, or they may vanish.", "In our tests on UO₂, CeO₂ and CeF₃, the gap in r²SCAN+U was about 1 to 3 eV too narrow (against the measured gaps in Chen and Kaltsoyannis, J. Phys. Chem. C 126, 11426, 2022; Lukens et al., Chemical Science, 2023; and Itoh et al., Journal of Luminescence, 2009).", "With spin–orbit coupling a gap in r²SCAN+U is usually too narrow, so it needn't be nearer the real one than the gap without.", "r²SCAN+U can choose the wrong magnetic order, or give one to a crystal that really has none."], "caution": "The crystal's structure or ground state is in some doubt; see the notes after the results.", "values": {"neel_temperature_K": null}, "structure": {"cell": {"a": 5.646, "b": 5.654, "c": 7.712, "alpha": 70.74, "beta": 70.46, "gamma": 72.93}, "sites": [["In", "1a", 0, 0, 0], ["U", "1b", 0, 0, 0.5], ["U", "2i", 0.4693, 0.5419, 0.2381], ["O", "2i", 0.1085, 0.8962, 0.2509], ["O", "2i", 0.2378, 0.3208, 0.3537], ["O", "2i", 0.3024, 0.2393, 0.8621], ["O", "2i", 0.3089, 0.6813, 0.9599], ["O", "2i", 0.3171, 0.7041, 0.5399]], "relaxed_in": "r²SCAN+U (U = 1 eV on uranium)", "starting_structure": "a guess, made by putting other elements into another crystal's structure, and relaxing or resizing it with learned potentials"}, "ground_state": {"method": "r²SCAN+U", "program": "dft", "energy_above_hull_meV_per_atom": 0, "magnetic_order": "antiferromagnetic", "kind_of_order_is_decided_in_this_method": false}, "notes_on_the_results": {"notes": ["Because of the f moments of U, none of the figures below is given as a value.", "They are fitted to E = −Σ J e·e over pairs of unit vectors, so a positive J favours parallel spins. There are 7 couplings, out to 9.2 Å, which take in those of longer bonds. The fit has no separate term for one bond within that reach, at 9.09 Å, so its coupling is either missing or taken in by others. They have as many terms as there are energies, so nothing tests the fit. The spins are U1 1.0 μB, by the orders' net moments. Spin–orbit coupling is left out, and the functional describes the f moments of U badly, so what follows may be far from the truth.", "The chief couplings in meV, each with the first atom's number of such neighbours and how their spins lie: U1–U1 0.00 (4 at 5.65 Å, half opposed), −0.20 (2 at 6.72 Å, opposed), 0.00 (2 at 7.71 Å, opposed), 0.00 (2 at 7.89 Å, opposed), 0.00 (2 at 7.92 Å, parallel), −0.01 (2 at 9.17 Å, parallel).", "All of one atom's couplings add up to: U1 +0.37 meV. In such a sum each counts as positive where it favours this order. In the model, parallel spins lie 0.40 meV per spin above this order, with the structure held.", "Cooled in UppASD, the model ends in a spiral or canted state, 0.03 meV per spin below this order. That gain is 11.7% of the cooled state's energy. In that state the U1–U1 pairs at 5.65 Å that are parallel in this order have a mean cosine of −0.17, and the U1–U1 pairs at 9.17 Å that are parallel in this order have a mean cosine of −1.00.", "In a classical Monte Carlo (UppASD) the cooled state orders at 0.56 K, against 1.6 K in mean field. That state isn't the collinear order that was calculated. The Curie–Weiss temperature is −1.7 K for these classical spins.", "The remaining notes are on the crystal's structure and ground state.", "The magnetic order is undecided, since the lowest states are too close to rank with confidence."]}, "run_times": {"this_property": ["r²SCAN+U single point, 14 runs (28 atoms, 24 k-points, spin-polarised): 38 to 81 s each on 16 vCPUs (Intel Xeon), summing to 13 min.", "UppASD, classical Heisenberg Monte Carlo temperature scan with the model's ground state (2 spins and 14 couplings per cell, supercells of some thousands of spins): 36 s on 16 vCPUs (AMD EPYC).", "Together these used 3.7 vCPU-hours."]}}